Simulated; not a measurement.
{"series": "Core levels after adsorption of the hydrogen halides on bare NiSi(010), in the setting Pnma, whose b is the shortest axis", "what_changes": "the halogen", "about": "These values are gathered from the members' own records, and the series may have further members that aren't given here. A pair of members is compared in the methods that have both. The methods disagree on it if two put it in opposite orders, each by more than any stated margin, and it's otherwise too close to tell if one is within that margin. Signs are counted likewise. A percentage is null where the mean size is within the margin. Agreement between methods doesn't show that they're right.", "quantities": [{"quantity": "shift of the named atom's line from the free molecule's, in eV", "methods_and_checks": ["Plane-wave PAW DFT in VASP 6.6.1, as the difference of total energies with and without a core hole, corrected on a surface for the hole's periodic images. Each functional takes the same structure, which r²SCAN+rVV10 in our DFT code relaxed, mostly from a learned potential's proposal. Each element's binding energies are tied to one measured line, so the functionals' agreement on their size shows little, and it's their changes between members that test them. The runs have a frozen core, and on our test molecules r²SCAN's 2p shifts of Al, Si, P and S were on average 6 to 7% larger than all-electron PySCF's, by up to 0.6 eV, and some metals' were off by as large a share or more. A small shift whose initial- and final-state parts nearly cancel can be off by a larger one. A member with unlike atoms of an element gives the sort that its note names. Unless the quantity names an element, that atom can be of another element from one member to the next, as the one that binds comes first. Outside metals each face has its own zero, its vacuum level, so a change of binding energy between faces includes that of their potentials, and spectra wouldn't show it as it stands. Members can differ in their site and coverage, and their own records have the known errors."], "members": [{"member": "HBr", "note": "3d5/2 of Br in HBr, bonded to H, and to Ni of the surface; counted from free HBr's Br bonded to H; its sort is unchecked against measurements", "r²SCAN": -1.89, "RPBE": -2.13, "PBEsol": -1.97}, {"member": "HI", "note": "3d5/2 of I in HI, bonded to H, and to Ni of the surface; counted from free HI's I bonded to H; its sort is unchecked against measurements", "r²SCAN": -1.94, "RPBE": -2.2, "PBEsol": -2.03}], "agreement": {"margin": 0.1, "all methods": {"on_each_member's_sign": {"agree": 2, "disagree": 0}, "on_each_pair's_order": {"agree": 0, "disagree": 0, "too_close_to_tell": 1}}, "RPBE against r²SCAN": {"on_each_member's_sign": {"agree": 2, "disagree": 0}, "on_each_pair's_order": {"agree": 0, "disagree": 0, "too_close_to_tell": 1}, "mean_difference": -0.25, "mean_absolute_difference_as_percent_of_the_mean_size": 13.1, "mean_absolute_difference_in_changes_between_members_as_percent_of_their_mean_size": null}, "PBEsol against r²SCAN": {"on_each_member's_sign": {"agree": 2, "disagree": 0}, "on_each_pair's_order": {"agree": 0, "disagree": 0, "too_close_to_tell": 1}, "mean_difference": -0.085, "mean_absolute_difference_as_percent_of_the_mean_size": 4.4, "mean_absolute_difference_in_changes_between_members_as_percent_of_their_mean_size": null}}}, {"quantity": "shift from the substrate's own line, of a surface atom that the species has changed, in eV", "methods_and_checks": ["Plane-wave PAW DFT in VASP 6.6.1, as the difference of total energies with and without a core hole, corrected on a surface for the hole's periodic images. Each functional takes the same structure, which r²SCAN+rVV10 in our DFT code relaxed, mostly from a learned potential's proposal. Each element's binding energies are tied to one measured line, so the functionals' agreement on their size shows little, and it's their changes between members that test them. The runs have a frozen core, and on our test molecules r²SCAN's 2p shifts of Al, Si, P and S were on average 6 to 7% larger than all-electron PySCF's, by up to 0.6 eV, and some metals' were off by as large a share or more. A small shift whose initial- and final-state parts nearly cancel can be off by a larger one. A member with unlike atoms of an element gives the sort that its note names. Unless the quantity names an element, that atom can be of another element from one member to the next, as the one that binds comes first. Outside metals each face has its own zero, its vacuum level, so a change of binding energy between faces includes that of their potentials, and spectra wouldn't show it as it stands. Members can differ in their site and coverage, and their own records have the known errors."], "members": [{"member": "HBr", "note": "2p3/2 of surface Ni bonded to 4 Si, and to Br of the species; its sort is unchecked against measurements", "r²SCAN": -0.86, "RPBE": -0.83, "PBEsol": -0.82}, {"member": "HI", "note": "2p3/2 of surface Ni bonded to 5 Si, and to I of the species; its sort is unchecked against measurements", "r²SCAN": -0.99, "RPBE": -0.94, "PBEsol": -0.92}], "agreement": {"margin": 0.1, "all methods": {"on_each_member's_sign": {"agree": 2, "disagree": 0}, "on_each_pair's_order": {"agree": 0, "disagree": 0, "too_close_to_tell": 1}}, "RPBE against r²SCAN": {"on_each_member's_sign": {"agree": 2, "disagree": 0}, "on_each_pair's_order": {"agree": 1, "disagree": 0}, "mean_difference": 0.04, "mean_absolute_difference_as_percent_of_the_mean_size": 4.3, "mean_absolute_difference_in_changes_between_members_as_percent_of_their_mean_size": 15.4}, "PBEsol against r²SCAN": {"on_each_member's_sign": {"agree": 2, "disagree": 0}, "on_each_pair's_order": {"agree": 0, "disagree": 0, "too_close_to_tell": 1}, "mean_difference": 0.055, "mean_absolute_difference_as_percent_of_the_mean_size": 5.9, "mean_absolute_difference_in_changes_between_members_as_percent_of_their_mean_size": 23.1}}}]}